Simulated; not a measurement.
{"title": "Ga (adatom) + Si (top layer) → Ga (top layer) + Si (adatom), on Si₀.₅Ge₀.₅(001)-2×1, strained to the lattice of Si (−2.0%), with its path", "sort": "an adatom's exchange into the top layer", "process": "epitaxy on Si₀.₅Ge₀.₅ from the vapour, or its doping, pretreatment or contamination", "equation": "Ga (adatom) + Si (top layer) → Ga (top layer) + Si (adatom)", "surface": "Si₀.₅Ge₀.₅(001)-2×1, strained to the lattice of Si (−2.0%): rows of dimers, eight to a cell. It is clean. Before the step it holds one adatom, in the lowest place that was found outside the top layer. The displaced atom ends wherever the lowest path that was found leaves it, which needn't be its own lowest place.", "series": [{"series": "an adatom's exchange into the top layer, as the crystal changes (dopant: Ga; face: (001)-2×1; cover: none; strain: that of growth on Si)", "what_changes": "the crystal", "here": "Si₀.₅Ge₀.₅"}, {"series": "an adatom's exchange into the top layer, as the dopant changes (crystal: Si₀.₅Ge₀.₅; face: (001)-2×1; cover: none; strain: that of growth on Si)", "what_changes": "the dopant", "here": "Ga"}], "method": {"slab": "The slab has 7 atomic layers, and was built, before its strain, at the weighted mean of the r²SCAN+rVV10 lattice constants of Si and Ge. Its atoms are in one fixed random arrangement, apart from the site's, and other arrangements would give other values. Its lowest two layers are held, as is the underside's ending of H. The top's reconstruction and cover were chosen, and weren't tested against others. For this record DFT relaxed all but the 64 held atoms of the slab's 145 (GaGe₅₅Si₅₇H₃₂), in a periodic cell of 15.37 by 15.37 Å at 90° (2.36 nm²) that is 25 Å high.", "dft": "Plane-wave PAW DFT in our DFT code, with a cutoff of 510 eV (around which the plane waves fade out), the single k-point (0.25, 0.25), Gaussian smearing of 0.02 eV and a dipole correction. Structures were converged on r²SCAN+rVV10's own forces, to 0.03 eV/Å unless a doubt says otherwise, by our optimiser, in which a learned potential only chooses the next point. Each energy is then a single point with a search for lower electronic states, magnetic ones included. The values in HSE06-D3(BJ), rev-vdW-DF2 and RPBE are such single points on r²SCAN+rVV10's structures, and not those methods' own minima or saddles. RPBE has no dispersion term, so can put a state that dispersion binds, as it does a large adsorbed molecule, far too high.", "search": "Paths were searched with the potential PET-MAD (PET-MAD-S 1.6, learned from r²SCAN without spin), with D3(BJ) added. It relaxed 48 chains of images to 3 given ends, and found 47 paths, repeats included. 6 of the lowest paths were then tried in DFT. The record gives one that runs downhill from the gas if there is one, and otherwise the lowest, preferring those without side reactions. Each saddle has a negative curvature in DFT, and was followed down on both sides. A lower path, or another reaction altogether, may exist.", "zero_point_terms": "They are harmonic, from the vibrations of 6 atoms at and around the reacting bonds, with all the others held. Each is for r²SCAN+rVV10's own states, and needn't suit a method whose value is between others.", "warnings": "The optimiser's points go through the program's interface for dynamics, which can warn of a trajectory's energy whenever the search jumps to an unrelated structure. A real change of electronic state at a given structure shows against its single point, and is then listed as a doubt."}, "known_errors": ["This sort of step hasn't been checked against measurements. Where 17 of our saddles' energies from the gas were set against experiments, mostly for small molecules on silicon and metals, r²SCAN+rVV10 was off by 0.38 eV on average (70% of their mean size), and too low in 16. On the same structures the error was 0.30 eV (55%) in rev-vdW-DF2, 0.28 eV (51%) in RPBE.", "In 94 random steps of this kind, a second search with two to four times the tries found a path more than 0.1 eV lower, or one with no barrier, in 6, where barriers averaged 1.0 eV. Six slower ones hadn't ended, and neither search can find a mechanism that wasn't among its routes.", "On our structures, mostly of non-metals, VASP's single points repeated 133 of r²SCAN+rVV10's barriers to 0.008 eV on average (1% of their mean size), and 159 reaction energies to 0.012 eV (1%). A finer k-mesh moved such values by under 0.01 eV on average (under 1%), and by 0.17 eV at most.", "Energies are electronic ones, extrapolated to no smearing, with no zero-point, thermal or entropy terms and no spin–orbit coupling. They hold for this slab and coverage, and the slab's size wasn't varied for this case."], "doubts": ["Some of these results are doubtful; see the notes after them."], "reacting_bonds": {"site_and_mechanism": "the Ga adatom takes a top Si atom's place, and pushes it out onto the surface"}, "outcome": "5 saddles were found on the path.", "values": [{"quantity": "barrier", "definition": "The energy of saddle 3 less that of the surface before the step. It's the path's largest rise from a minimum to a later saddle.", "eV": {"r²SCAN+rVV10": 1.54, "HSE06-D3(BJ)": 1.55, "rev-vdW-DF2": 1.34, "RPBE": 1.48}, "agreement": "The slab's 3 methods with dispersion span 0.21 eV, or 14% of r²SCAN+rVV10's value.", "zero_point_term_to_add_eV": {"r²SCAN+rVV10": -0.02}}, {"quantity": "reverse barrier", "definition": "The energy of saddle 3 less that of the path's end. It's the largest such rise on the way back from the path's end.", "eV": {"r²SCAN+rVV10": 0.97, "HSE06-D3(BJ)": 0.96, "rev-vdW-DF2": 0.67, "RPBE": 0.76}, "agreement": "The slab's 3 methods with dispersion span 0.30 eV, or 31% of r²SCAN+rVV10's value.", "zero_point_term_to_add_eV": {"r²SCAN+rVV10": -0.02}}, {"quantity": "reaction energy", "definition": "The energy of the path's end less that of the surface before the step. It's negative where the step releases energy. The product is the minimum in which this path ends, and may not be the lowest.", "eV": {"r²SCAN+rVV10": 0.57, "HSE06-D3(BJ)": 0.59, "rev-vdW-DF2": 0.67, "RPBE": 0.72}, "agreement": "The slab's 3 methods with dispersion agree on the sign, and span 0.10 eV, or 18% of r²SCAN+rVV10's value. RPBE, without dispersion, has the same sign as r²SCAN+rVV10.", "zero_point_term_to_add_eV": {"r²SCAN+rVV10": 0.0}}], "rate_constants": {"about": "log₁₀ of rates in s⁻¹ over one saddle at one site, by harmonic transition-state theory. Each takes its method's energies, and r²SCAN+rVV10's quantum vibrations of the atoms that the zero-point terms cover, with those under 50 cm⁻¹ raised to that. The spread is that of the methods with dispersion. It isn't the whole error, since tunnelling, other paths, anharmonic motion and the other atoms' entropy are left out. None is given where a barrier is too low for the theory, or from a molecule that the method binds by under 3kT. They haven't been checked against measurements, and aren't rates of growth or etching.", "tables": [{"of": "From the surface before the step over saddle 3.", "rates": [{"celsius": 400, "log10_per_second": {"r²SCAN+rVV10": 1.5, "HSE06-D3(BJ)": 1.5, "rev-vdW-DF2": 3.1, "RPBE": 2.0}, "spread_in_decades": 1.6}, {"celsius": 600, "log10_per_second": {"r²SCAN+rVV10": 4.2, "HSE06-D3(BJ)": 4.1, "rev-vdW-DF2": 5.3, "RPBE": 4.5}, "spread_in_decades": 1.2}, {"celsius": 800, "log10_per_second": {"r²SCAN+rVV10": 5.8, "HSE06-D3(BJ)": 5.8, "rev-vdW-DF2": 6.8, "RPBE": 6.1}, "spread_in_decades": 1.0}, {"celsius": 1000, "log10_per_second": {"r²SCAN+rVV10": 7.0, "HSE06-D3(BJ)": 6.9, "rev-vdW-DF2": 7.8, "RPBE": 7.2}, "spread_in_decades": 0.9}]}, {"of": "Backwards from the path's end over saddle 3.", "rates": [{"celsius": 400, "log10_per_second": {"r²SCAN+rVV10": 5.9, "HSE06-D3(BJ)": 6.0, "rev-vdW-DF2": 8.1, "RPBE": 7.5}, "spread_in_decades": 2.2}, {"celsius": 600, "log10_per_second": {"r²SCAN+rVV10": 7.6, "HSE06-D3(BJ)": 7.6, "rev-vdW-DF2": 9.3, "RPBE": 8.8}, "spread_in_decades": 1.7}, {"celsius": 800, "log10_per_second": {"r²SCAN+rVV10": 8.6, "HSE06-D3(BJ)": 8.6, "rev-vdW-DF2": 10.0, "RPBE": 9.6}, "spread_in_decades": 1.4}, {"celsius": 1000, "log10_per_second": {"r²SCAN+rVV10": 9.3, "HSE06-D3(BJ)": 9.4, "rev-vdW-DF2": 10.5, "RPBE": 10.2}, "spread_in_decades": 1.2}]}]}, "notes": ["Where two minima follow each other on the path, the saddle between them wasn't located. They can differ in conformation or in bonding.", "Some of this surface's bare mixed dimers have Si up, as a row's tilts were started alternating. ", "HSE06-D3(BJ)'s values are less sure, since the program warned of the surface before the step, saddle 1, saddle 2, saddle 3, saddle 4, saddle 5 and the path's end (dispersion reference change, gap may close)."], "states": {"about": "All of these are r²SCAN+rVV10's, unless a key names another method. An atom's number is its place in the cell, and a bonded neighbour is any atom within about 1.3 times the sum of the covalent radii, which at a saddle can be a mere contact. Energies count from the surface before the step, with any arriving gas far away. An imaginary wavenumber is from DFT's curvature along a direction that the optimiser's model gave, so its size is a lower limit. Bader's charges are left out where their basins were doubtful, and on a slab with covalent bonds between like atoms, where their signs can mislead. Löwdin's are on another scale, and are too positive by the electrons that their orbitals miss, as their mean shows. Atoms' moments are Hirshfeld's. A slab's gap and edges are those of the whole thin slab at its k-points, surface states and underside included, so they aren't the material's own. Those points omit Γ, so they can overstate even the slab's gap, and serve only to compare states. The dipole is the whole cell's, and is positive where its positive end is on top.", "in_order": [{"state": "the surface before the step", "is": "a minimum", "energy_eV": 0.0, "bonded_neighbours_Å": {"Si3": "Si31 2.36, Ge19 2.39, Ge4 2.45, Ga145 2.46", "Ga145": "Si15 2.45, Si3 2.46, Si31 2.78"}, "loewdin_charges_e": {"Si3": 0.07, "Ga145": 0.18, "mean of all atoms": 0.04}, "moments_muB": {"cell": 1.0, "Ge4": 0.53}, "gap_eV": {"r²SCAN+rVV10": 0.64, "HSE06-D3(BJ)": 1.0}, "band_edges_from_the_vacuum_eV": {"r²SCAN+rVV10": {"highest_filled": -5.03, "lowest_empty": -4.38}, "HSE06-D3(BJ)": {"highest_filled": -5.12, "lowest_empty": -4.13}}, "dipole_e_Å": -0.09}, {"state": "the path's start", "is": "a minimum", "energy_eV": 0.0}, {"state": "saddle 1", "is": "a saddle", "energy_eV": 0.56, "imaginary_wavenumber_per_cm": 54, "bonded_neighbours_Å": {"Si3": "Si31 2.34, Ge19 2.39, Ge4 2.58, Ga145 2.49", "Ga145": "Si3 2.49, Ge4 2.71"}, "loewdin_charges_e": {"Si3": -0.01, "Ga145": 0.12, "mean of all atoms": 0.04}, "moments_muB": {"cell": 1.0, "Ge4": 0.32}, "gap_eV": {"r²SCAN+rVV10": 0.44, "HSE06-D3(BJ)": 0.7}, "dipole_e_Å": -0.11, "other_bonds_since_the_reactants": "Ge4–Ga145 formed, and Si15–Ga145 and Si31–Ga145 parted"}, {"state": "intermediate 1", "is": "a minimum", "energy_eV": 0.49, "other_bonds_since_the_reactants": "Ge4–Ga145 formed, and Si15–Ga145 and Si31–Ga145 parted"}, {"state": "saddle 2", "is": "a saddle", "energy_eV": 1.15, "imaginary_wavenumber_per_cm": 135, "bonded_neighbours_Å": {"Si3": "Si31 2.34, Ge19 2.46, Ga145 2.49", "Ga145": "Ge4 2.43, Ge16 2.65, Ge32 2.94, Si3 2.49"}, "loewdin_charges_e": {"Si3": 0.01, "Ga145": 0.1, "mean of all atoms": 0.04}, "moments_muB": {"cell": 1.0, "Ge4": 0.3, "Si15": 0.13, "Ga145": 0.13}, "gap_eV": {"r²SCAN+rVV10": 0.24, "HSE06-D3(BJ)": 0.43}, "dipole_e_Å": -0.18, "other_bonds_since_the_reactants": "Ge4–Ga145, Ge16–Ga145 and Ge32–Ga145 formed, and Si3–Ge4 and Si15–Ga145 parted"}, {"state": "intermediate 2", "is": "a minimum", "energy_eV": 0.7, "other_bonds_since_the_reactants": "Ge4–Ga145, Ge20–Ga145 and Ge32–Ga145 formed, and Si3–Ge4, Si15–Ga145 and Si31–Ga145 parted"}, {"state": "intermediate 3", "is": "a minimum", "energy_eV": 0.59, "other_bonds_since_the_reactants": "Ge4–Ga145 formed, and Si3–Ge4 and Si15–Ga145 parted"}, {"state": "saddle 3", "is": "a saddle", "energy_eV": 1.54, "imaginary_wavenumber_per_cm": 112, "bonded_neighbours_Å": {"Si3": "Ga145 2.30, Si31 2.36", "Ga145": "Si3 2.30, Si31 2.82, Ge4 2.50, Ge19 2.53"}, "loewdin_charges_e": {"Si3": 0.06, "Ga145": -0.01, "mean of all atoms": 0.04}, "moments_muB": {"cell": 1.0, "Si11": 0.44}, "gap_eV": {"r²SCAN+rVV10": 0.34, "HSE06-D3(BJ)": 0.61}, "dipole_e_Å": -0.22, "other_bonds_since_the_reactants": "Ge4–Ga145 and Ge19–Ga145 formed, and Si3–Ge4, Si3–Ge19 and Si15–Ga145 parted"}, {"state": "intermediate 4", "is": "a minimum", "energy_eV": 0.55, "other_bonds_since_the_reactants": "Si3–Si15, Ge4–Ga145 and Ge19–Ga145 formed, and Si3–Ge4, Si3–Ge19 and Si15–Ga145 parted"}, {"state": "saddle 4", "is": "a saddle", "energy_eV": 0.73, "imaginary_wavenumber_per_cm": 95, "bonded_neighbours_Å": {"Si3": "Si15 2.31, Si31 2.47, Ga145 2.41", "Ga145": "Si3 2.41, Si31 2.54, Ge19 2.45, Ge4 2.58"}, "loewdin_charges_e": {"Si3": 0.2, "Ga145": -0.03, "mean of all atoms": 0.04}, "moments_muB": {"cell": 1.0, "Si8": 0.33, "Ge7": 0.23}, "gap_eV": {"r²SCAN+rVV10": 0.5, "HSE06-D3(BJ)": 0.76}, "dipole_e_Å": -0.2, "other_bonds_since_the_reactants": "Si3–Si15, Ge4–Ga145 and Ge19–Ga145 formed, and Si3–Ge4, Si3–Ge19 and Si15–Ga145 parted"}, {"state": "intermediate 5", "is": "a minimum", "energy_eV": 0.71, "other_bonds_since_the_reactants": "Si3–Si15, Ge4–Ga145 and Ge19–Ga145 formed, and Si3–Ge4, Si3–Ge19 and Si15–Ga145 parted"}, {"state": "saddle 5", "is": "a saddle", "energy_eV": 0.79, "imaginary_wavenumber_per_cm": 125, "bonded_neighbours_Å": {"Si3": "Si15 2.30, Si31 2.48, Ga145 2.40", "Ga145": "Si3 2.40, Si31 2.53, Ge19 2.44, Ge4 2.55"}, "loewdin_charges_e": {"Si3": 0.2, "Ga145": -0.04, "mean of all atoms": 0.04}, "moments_muB": {"cell": 1.0, "Si8": 0.26, "Ge4": 0.24}, "gap_eV": {"r²SCAN+rVV10": 0.28, "HSE06-D3(BJ)": 0.48}, "dipole_e_Å": -0.22, "other_bonds_since_the_reactants": "Si3–Si15, Ge4–Ga145 and Ge19–Ga145 formed, and Si3–Ge4, Si3–Ge19 and Si15–Ga145 parted"}, {"state": "intermediate 6", "is": "a minimum", "energy_eV": 0.66, "other_bonds_since_the_reactants": "Si3–Si15, Ge4–Ga145 and Ge19–Ga145 formed, and Si3–Ge4, Si3–Ge19 and Si15–Ga145 parted"}, {"state": "the path's end", "is": "a minimum", "energy_eV": 0.57, "bonded_neighbours_Å": {"Si3": "Si15 2.34, Si31 2.46, Ga145 2.38", "Ga145": "Si3 2.38, Si31 2.51, Ge19 2.43, Ge4 2.46"}, "loewdin_charges_e": {"Si3": 0.11, "Ga145": -0.07, "mean of all atoms": 0.04}, "moments_muB": {"cell": 1.0, "Si3": 0.46}, "gap_eV": {"r²SCAN+rVV10": 0.65, "HSE06-D3(BJ)": 0.99}, "dipole_e_Å": -0.18, "other_bonds_since_the_reactants": "Si3–Si15, Ge4–Ga145 and Ge19–Ga145 formed, and Si3–Ge4, Si3–Ge19 and Si15–Ga145 parted"}]}, "structures": {"about": "Positions in Å of the reacting groups and the atoms that hold them, with the vacuum along +z. The slab is periodic in its plane, so two bonded atoms may be printed a cell apart. The minima and saddles are r²SCAN+rVV10's.", "the path's start": "Si3 8.50 -0.12 15.18; Ge4 10.94 -0.07 15.23; Si15 8.59 -3.82 15.10; Ge16 11.05 -3.83 15.72; Ge19 7.76 1.88 14.10; Si31 7.88 -1.96 13.84; Ge32 11.50 -2.08 13.99; Ga145 7.89 -2.02 16.61", "saddle 1": "Si3 8.24 0.00 15.40; Ge4 10.81 -0.11 15.21; Si15 8.74 -3.75 14.89; Ge16 11.08 -3.85 15.66; Ge19 7.76 1.91 14.05; Si31 7.81 -1.82 13.99; Ge32 11.48 -2.07 13.94; Ga145 9.36 -1.53 17.01", "saddle 2": "Si3 7.78 -0.31 15.65; Ge4 11.75 -0.02 15.46; Si15 8.61 -3.86 14.76; Ge16 10.89 -3.70 15.54; Ge19 7.84 1.68 14.20; Si31 7.76 -1.90 13.93; Ge32 11.43 -1.90 13.87; Ga145 9.93 -1.36 16.34", "saddle 3": "Si3 7.05 -1.26 16.08; Ge4 11.40 -0.03 15.74; Si15 8.72 -3.89 14.85; Ge16 11.01 -3.76 15.69; Ge19 7.86 1.85 14.19; Si31 7.77 -2.00 13.95; Ge32 11.43 -1.87 14.07; Ga145 8.90 0.01 15.58", "saddle 4": "Si3 7.71 -2.08 16.31; Ge4 11.29 -0.09 15.79; Si15 8.57 -3.87 15.15; Ge16 11.04 -3.77 15.69; Ge19 7.77 1.73 14.11; Si31 7.83 -2.08 13.85; Ge32 11.47 -1.90 14.09; Ga145 8.77 -0.19 15.25", "saddle 5": "Si3 7.77 -2.09 16.33; Ge4 11.25 -0.07 15.58; Si15 8.58 -3.88 15.13; Ge16 11.05 -3.80 15.70; Ge19 7.75 1.78 14.14; Si31 7.83 -2.08 13.85; Ge32 11.48 -1.97 14.05; Ga145 8.73 -0.17 15.23", "the path's end": "Si3 7.45 -2.10 16.29; Ge4 10.83 -0.03 14.91; Si15 8.59 -3.82 15.18; Ge16 11.05 -3.83 15.72; Ge19 7.71 1.86 14.16; Si31 7.79 -2.05 13.85; Ge32 11.54 -2.11 13.98; Ga145 8.41 -0.13 15.35"}, "notes_on_the_results": {"doubts": ["A bare Si–Ge dimer tilts the other way in one of the two states of the barrier and the reverse barrier. "]}, "run_times": ["relaxations with the learned potential PET-MAD and D3(BJ), 5 runs (145 atoms): 99 to 548 s each on 8 vCPUs (AMD EPYC).", "r²SCAN+rVV10 relaxation in our DFT code, with the learned potential PET-MAD choosing the steps, 11 runs (145 atoms): 315 to 1,287 s each on 16 vCPUs (AMD EPYC, Intel Xeon).", "r²SCAN+rVV10 single point in our DFT code, with a search for lower electronic states, 24 runs (145 atoms): 161 to 666 s each on 16 vCPUs (AMD EPYC, Intel Xeon, Intel Xeon 6975P-C).", "search for the step's paths with the learned potential PET-MAD and D3(BJ), 2 runs (145 atoms): 4,836 to 6,701 s each on 16 vCPUs (AMD EPYC, Intel Xeon).", "r²SCAN+rVV10 search for saddles and their ends in our DFT code, with the learned potential PET-MAD choosing the steps, 4 runs (145 atoms): 9,484 to 54,488 s each on 16 vCPUs (AMD EPYC, Intel Xeon).", "search for the lowest product with the learned potential PET-MAD and D3(BJ) (145 atoms): 150 s on 16 vCPUs (AMD EPYC).", "rev-vdW-DF2 single point in our DFT code, with a search for lower electronic states, 2 runs (145 atoms): 238 to 346 s each on 16 vCPUs (Intel Xeon, Intel Xeon 6975P-C).", "RPBE single point in our DFT code, with a search for lower electronic states, 2 runs (145 atoms): 197 to 223 s each on 16 vCPUs (Intel Xeon 6975P-C).", "HSE06-D3(BJ) single point in our DFT code, with a search for lower electronic states, 2 runs (145 atoms): 28 s each on one H100.", "r²SCAN+rVV10 force constants by finite differences in our DFT code, 8 runs (145 atoms): 1,312 to 2,892 s each on 16 vCPUs (AMD EPYC, Intel Xeon).", "rev-vdW-DF2 single points on 6 structures in our DFT code, with a search for lower electronic states (145 atoms): 1,524 s on 16 vCPUs (Intel Xeon).", "RPBE single points on 6 structures in our DFT code, with a search for lower electronic states (145 atoms): 913 s on 16 vCPUs (AMD EPYC).", "HSE06-D3(BJ) single points on 6 structures in our DFT code, with a search for lower electronic states (145 atoms): 184 s on one H100."]}